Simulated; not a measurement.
{"formula": "Ca4Pt3Au", "space_group": "P4/mmm", "property": "surface energy and work function", "of": {"face": "(1 0 1)", "terminations": ["PtAu, with 2 Ca at 1.01 Å beneath it as cut", "2 Ca, with 2 Pt at 1.01 Å beneath it as cut"]}, "method": {"name": "r²SCAN on a slab", "program": "dft", "known_error": "In our r²SCAN tests, work functions were 0.2 eV too low on average and up to 0.7 (37 faces of 16 crystals), and five elements' mean surface energies within 21% of measurement; compounds' are untested."}, "notes": ["The surface stress is rough: in our test on one face of a metal, it went from 0.8 to 1.9 N/m with the mesh and the thickness.", "The cut breaks 18.8 Ca–Pt (3.00 to 3.07 Å), 14.1 Ca–Ca (3.39 to 3.61 Å), 9.4 Ca–Au (3.07 Å), 7.1 Pt–Au (3.50 Å) and 7.1 Pt–Pt (3.50 Å) bonds per nm², for the two new faces together.", "The slab's two sides differ, so its energy and stress are their means, and any pair of numbers is in the order of the terminations.", "The slab is bare and stoichiometric. A learned potential (PET-OMat) chose its cut and starting positions, from which r²SCAN relaxed it, with its middle held. A reconstruction may have been missed, and no other thickness was tried.", "The values leave out spin–orbit coupling."], "values": {"mean_surface_energy_J_per_m2": 0.99, "work_function_eV": [4.16, 2.48], "mean_tensile_surface_stress_averaged_over_directions_N_per_m": 1.4, "outer_atoms_move_out_from_slab_middle_A": [{"Pt": -0.48, "Au": -0.17}, {"Ca": -0.01}]}, "structure": {"cell": {"a": 4.955, "c": 7.005}, "sites": [["Ca", "4i", 0, 0.5, 0.2422], ["Pt", "1a", 0, 0, 0], ["Pt", "1b", 0, 0, 0.5], ["Pt", "1c", 0.5, 0.5, 0], ["Au", "1d", 0.5, 0.5, 0.5]], "relaxed_in": "r²SCAN", "starting_structure": "a calculated one from the Alexandria database", "slab": {"atoms": 24, "thickness_A": 12.1, "surface_cell": {"a": 4.96, "b": 8.58, "gamma": 90.0}}}, "ground_state": {"method": "r²SCAN", "program": "dft", "energy_above_hull_meV_per_atom": 33, "magnetic_order": "none"}, "notes_on_the_results": {"notes": ["Another cut of this face gives 0.88 J/m².", "Another cut of this face gives 0.94 J/m²."]}, "run_times": {"this_property": ["The learned potential PET-OMat, first guess at the structure, which DFT may not use (8 atoms): 14 s on 4 vCPUs (Intel Xeon).", "The learned potential PET-OMat, screening and relaxations of candidate slabs, 4 runs (at most 112 atoms): from 29 s (1 face) to 4.2 min (13 faces) on 16 vCPUs (AMD EPYC), summing to 6.4 min.", "r²SCAN relaxation in a fixed cell, 5 runs (cell with vacuum): from 35 s (24 atoms, 40 k-points, 4 steps) to 5.5 min (48 atoms, 20 k-points, 5 steps) on 16 vCPUs, summing to 11 min.", "r²SCAN single point, 7 runs: from 26 s (16 atoms, 714 k-points) to 2.3 min (48 atoms, 42 k-points, cell with vacuum) on 16 vCPUs, summing to 7.3 min.", "r²SCAN single point, 2 runs (8 atoms): 67 s (1,232 k-points) and 91 s (1,309 k-points) on 4 vCPUs (Intel Xeon).", "Together these used 6.8 vCPU-hours.", "These runs were for 5 cuts of its faces together."]}}